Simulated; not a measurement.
{"formula": "Eu3Ir2H12", "space_group": "P-3m1", "property": "band gap", "method": {"name": "HSE06, without phonons or spin–orbit coupling", "program": "our DFT code", "known_error": "In our tests on three rock-salt chalcogenides of divalent europium, HSE06's gap was 1 to 1.5 eV narrower than the measured one, and we have no test on its other compounds."}, "notes": ["With divalent europium this gap depends on the code: VASP's is usually about 0.3 eV narrower than our DFT code's.", "HSE06 with spin–orbit coupling isn't set up here for magnets.", "Spin–orbit coupling, which is left out, may change this gap.", "Coordinates of k are in the reciprocal axes of the conventional cell.", "The remaining notes are on the crystal's structure and ground state.", "r²SCAN can make the volume of a compound of divalent Eu 5% too small.", "r²SCAN puts europium's filled 4f states too high, so the real gap may be much wider than r²SCAN's.", "The ground state's two gaps alone don't show whether spin–orbit coupling has inverted the bands.", "r²SCAN can choose the wrong magnetic order, or give one to a crystal that really has none."], "values": {"band_gap_eV": 1.89, "gap_type": "direct", "valence_top_at": "K", "conduction_bottom_at": "K", "least_direct_gap_eV": 1.89, "band_gap_with_spin_orbit_eV": null}, "structure": {"cell": {"a": 5.1, "c": 8.442}, "sites": [["Eu", "1a", 0, 0, 0], ["Eu", "2d", "1/3", "2/3", 0.3625], ["Ir", "2d", "1/3", "2/3", 0.7522], ["H", "6i", 0.1771, 0.8229, 0.6387], ["H", "6i", 0.4848, 0.5152, 0.8696]], "relaxed_in": "r²SCAN", "starting_structure": "a guess, made by putting other elements into another crystal's structure, and relaxing or resizing it with learned potentials"}, "ground_state": {"method": "r²SCAN", "program": "our DFT code", "energy_above_hull_meV_per_atom": 0, "band_gap_eV": 0.24, "band_gap_with_spin_orbit_eV": 0.06, "magnetic_order": "ferromagnetic"}, "notes_on_the_results": {"notes": ["Both edges belong to the majority spin.", "The valence bands are as high at a point near k = (0.26, 0.26, 0), to within 0.01 eV."]}, "run_times": {"this_property": ["Our DFT code, HSE06 single point with band energies (17 atoms, 48 k-points, bands at 5 k-points, spin-polarised): 26 s on 16 vCPUs (AMD EPYC)."]}}